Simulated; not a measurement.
{"formula": "SrLaPSe", "space_group": "R3m", "property": "Pockels effect", "method": {"name": "r²SCAN perturbation theory for χ⁽²⁾, the Raman tensors and the Born charges, and r²SCAN+rVV10 finite displacements for the vibrations at Γ, in a clamped cell at 0 K and at low optical frequency", "program": "The DFT code, with our own scripts for combining those by Veithen, Gonze and Ghosez's formula", "known_error": "In our tests on three crystals whose gaps in r²SCAN are under 1.5 eV, CdSe's r was 0.9 times the measured one, GaAs's 1.4 times, and CuCl's had the wrong sign."}, "notes": ["r is in Voigt's notation, with x along a and z along c. Symmetry gives the entries that aren't listed, and all change sign in the inverted crystal.", "Each largest value is over all polarisations of the light and directions of the field. The field's sense, which isn't given, is the one that makes r positive, and its parts' signs follow that.", "A field E changes the refractive index n by −n³rE/2.", "The remaining notes are on the crystal's structure and ground state.", "The gap in r²SCAN+rVV10 is typically 20 to 30% too narrow, by our tests."], "structure": {"cell": {"a": 4.346, "c": 21.43}, "sites": [["Sr", "3a", 0, 0, 0], ["La", "3a", 0, 0, 0.4901], ["P", "3a", 0, 0, 0.7523], ["Se", "3a", 0, 0, 0.2444]], "relaxed_in": "r²SCAN+rVV10", "starting_structure": "a calculated one from the Alexandria database"}, "values": {"largest_r_pm_per_V": 2.01, "largest_n3r_pm_per_V": 39.4, "largest_n3r_over_the_permittivity_along_the_field_pm_per_V": 2.38, "of_the_largest_r": {"light_polarised": "at θ = 48° from z and φ = −30° from x", "field": "at θ = 50° from z and φ = −30° from x", "electrons_part_pm_per_V": -0.54, "ions_part_pm_per_V": 2.55, "clamped_permittivity_along_the_field": 17.3, "vibrations_that_give_most": [{"frequency_cm-1": 248, "part_pm_per_V": 0.76, "kinetic_energy": "90% on P"}, {"frequency_cm-1": 208, "part_pm_per_V": 0.74, "kinetic_energy": "90% on P"}, {"frequency_cm-1": 140, "part_pm_per_V": 0.53, "kinetic_energy": "69% on Se and 21% on Sr"}]}, "of_the_largest_n3r_over_the_permittivity": {"light_polarised": "at θ = 55° from z and φ = −30° from x", "field": "at θ = 34° from z and φ = −30° from x", "refractive_index": 2.708, "r_pm_per_V": 1.91, "electrons_part_pm_per_V": -0.53, "ions_part_pm_per_V": 2.44, "clamped_permittivity_along_the_field": 16.0, "vibrations_that_give_most": [{"frequency_cm-1": 248, "part_pm_per_V": 0.92, "kinetic_energy": "90% on P"}, {"frequency_cm-1": 140, "part_pm_per_V": 0.73, "kinetic_energy": "69% on Se and 21% on Sr"}]}, "r_pm_per_V": {"r51": -1.34, "r33": -1.33, "r13": -1.26, "r22": -0.37}, "electrons_parts_pm_per_V": {"r51": 0.55, "r33": 0.61, "r13": 0.48, "r22": -0.51}, "ions_parts_pm_per_V": {"r51": -1.89, "r33": -1.95, "r13": -1.74, "r22": 0.14}, "refractive_indices_for_light_polarised": {"across c": 2.769, "along c": 2.596}}, "ground_state": {"method": "r²SCAN+rVV10", "program": "dft", "energy_above_hull_meV_per_atom": 65, "magnetic_order": "none"}, "notes_on_the_results": {"notes": ["The electrons' response keeps r²SCAN's own gap, which is about 1.3 eV on its k-mesh, though a mesh can miss the band edges. The cell is clamped, as above its acoustic resonances, so the part that a piezoelectric strain adds is left out.", "The product n³r is largest for about the same light and field as r."]}, "run_times": {"this_property": ["r²SCAN DFPT Raman tensors and χ⁽²⁾ with their ground state (4 atoms, 6×6×6 k-mesh, 12×12×12 k-mesh for the density and further k-points of its own for the field's response): 1.7 min on 16 vCPUs (Intel Xeon).", "r²SCAN+rVV10 finite-difference Γ-point phonons with their ground state (4 atoms, 196 k-points): 20 s on 16 vCPUs (Intel Xeon).", "r²SCAN DFPT permittivity and Born charges with their ground state (4 atoms, 196 k-points, further k-points of its own for the field's response): 64 s on 4 vCPUs (Intel Xeon).", "Together these used 36 vCPU-minutes."]}}